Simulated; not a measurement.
{"series": "Crystals in Fm-3m with 2 In, 1 Li and 1 X in the primitive cell: Hall coefficients", "what_changes": "the element X, and at times its site or the structure's type", "about": "These values are gathered from the members' own records, and the series may have further members that aren't given here. A pair of members is compared in the methods that have both. The methods disagree on it if two put it in opposite orders, each by more than any stated margin, and it's otherwise too close to tell if one is within that margin. Signs are counted likewise. A percentage is null where the mean size is within the margin. Agreement between methods doesn't show that they're right.", "quantities": [{"quantity": "the mean weak-field Hall coefficient at 295 K, for equal mean free paths, in 1e-10 m³/C", "methods_and_checks": ["Plane-wave PAW DFT, on perfect crystals at zero pressure, some of which may really be disordered, or stable only at another pressure or temperature. The main method is r²SCAN. Every method takes the main one's 0 K lattice. The transport is semiclassical, and the scattering isn't calculated: all states are assumed to have equal paths. The mean is a third of the Hall tensor's trace, and is negative for electrons. Our Hall coefficients missed their lab check, which was fixed beforehand for equal paths. In 15 nonmagnetic compounds at room temperature, two of them silicides and none an aluminide, the main method's differed from the measured ones by a median 59%, with one sign wrong, and 5 of 14 elements' signs were wrong too. For equal times the compounds' differed by 57%, with no sign wrong. With the phonons' own scattering they differed by 39%, with no sign wrong, in the 14 that gave a value. Most of the measurements are of films or were read off figures, and three doubtful ones were left out. Other studies of three of our worst misses, which we looked for only afterwards, differ from those used by up to tenfold and lie nearer to ours, so these figures may overstate our errors up to twofold."], "members": [{"member": "LiRuIn2 (Fm-3m)", "note": "The mean Hall coefficient's sign depends on the scattering: r²SCAN's for equal paths is the opposite of that for equal times and the phonons' own scattering in r²SCAN, PBEsol and RPBE, and so may be wrong.", "r²SCAN": -0.567, "PBEsol": -0.564, "LAK": -0.557, "HSE06": -0.533, "r²SCAN with spin–orbit coupling": -0.573}, {"member": "LiRhIn2 (Fm-3m)", "note": "In HSE06 the program warned of a possible lower state, with a gap or unpaired spins, though true metals can get that warning too. None was searched for.", "r²SCAN": 0.779, "PBEsol": 0.766, "LAK": 0.8, "HSE06": 0.794, "r²SCAN with spin–orbit coupling": 0.793}, {"member": "LiPdIn2 (Fm-3m)", "r²SCAN": 1.67, "PBEsol": 0.598, "LAK": 2.69, "HSE06": 2.22, "r²SCAN with spin–orbit coupling": 1.88}, {"member": "LiIrIn2 (Fm-3m)", "note": "In HSE06 the program warned of a possible lower state, with a gap or unpaired spins, though true metals can get that warning too. None was searched for.", "r²SCAN": 0.713, "PBEsol": 0.699, "LAK": 0.707, "HSE06": 0.743, "r²SCAN with spin–orbit coupling": 0.758}, {"member": "LiPtIn2 (Fm-3m)", "r²SCAN": 2.42, "PBEsol": 2.69, "LAK": 2.49, "HSE06": 2.48, "r²SCAN with spin–orbit coupling": 2.69}], "agreement": {"margin": 0.05, "all methods": {"on_each_member's_sign": {"agree": 5, "disagree": 0}, "on_each_pair's_order": {"agree": 6, "disagree": 3, "too_close_to_tell": 1}}, "PBEsol against r²SCAN": {"on_each_member's_sign": {"agree": 5, "disagree": 0}, "on_each_pair's_order": {"agree": 8, "disagree": 2}, "mean_difference": -0.165, "mean_absolute_difference_as_percent_of_the_mean_size": 22.3, "mean_absolute_difference_in_changes_between_members_as_percent_of_their_mean_size": 39.0}, "LAK against r²SCAN": {"on_each_member's_sign": {"agree": 5, "disagree": 0}, "on_each_pair's_order": {"agree": 9, "disagree": 1}, "mean_difference": 0.223, "mean_absolute_difference_as_percent_of_the_mean_size": 18.3, "mean_absolute_difference_in_changes_between_members_as_percent_of_their_mean_size": 30.5}, "HSE06 against r²SCAN": {"on_each_member's_sign": {"agree": 5, "disagree": 0}, "on_each_pair's_order": {"agree": 10, "disagree": 0}, "mean_difference": 0.138, "mean_absolute_difference_as_percent_of_the_mean_size": 11.2, "mean_absolute_difference_in_changes_between_members_as_percent_of_their_mean_size": 15.9}, "r²SCAN with spin–orbit coupling against r²SCAN": {"on_each_member's_sign": {"agree": 5, "disagree": 0}, "on_each_pair's_order": {"agree": 9, "disagree": 0, "too_close_to_tell": 1}, "mean_difference": 0.107, "mean_absolute_difference_as_percent_of_the_mean_size": 8.9, "mean_absolute_difference_in_changes_between_members_as_percent_of_their_mean_size": 10.8}}}, {"quantity": "the mean weak-field Hall coefficient at 295 K, for equal relaxation times, in 1e-10 m³/C", "methods_and_checks": ["Plane-wave PAW DFT, on perfect crystals at zero pressure, some of which may really be disordered, or stable only at another pressure or temperature. The main method is r²SCAN. Every method takes the main one's 0 K lattice. The transport is semiclassical, and the scattering isn't calculated: all states are assumed to have equal times. The mean is a third of the Hall tensor's trace, and is negative for electrons. Our Hall coefficients missed their lab check, which was fixed beforehand for equal paths. In 15 nonmagnetic compounds at room temperature, two of them silicides and none an aluminide, the main method's differed from the measured ones by a median 59%, with one sign wrong, and 5 of 14 elements' signs were wrong too. For equal times the compounds' differed by 57%, with no sign wrong. With the phonons' own scattering they differed by 39%, with no sign wrong, in the 14 that gave a value. Most of the measurements are of films or were read off figures, and three doubtful ones were left out. Other studies of three of our worst misses, which we looked for only afterwards, differ from those used by up to tenfold and lie nearer to ours, so these figures may overstate our errors up to twofold."], "members": [{"member": "LiRuIn2 (Fm-3m)", "note": "The mean Hall coefficient's sign depends on the scattering: r²SCAN's for equal paths is the opposite of that for equal times and the phonons' own scattering in r²SCAN, PBEsol and RPBE, and so may be wrong.", "r²SCAN": 0.714, "PBEsol": 0.726, "LAK": 0.661, "HSE06": 0.642, "r²SCAN with spin–orbit coupling": 0.76}, {"member": "LiRhIn2 (Fm-3m)", "note": "In HSE06 the program warned of a possible lower state, with a gap or unpaired spins, though true metals can get that warning too. None was searched for.", "r²SCAN": 1.17, "PBEsol": 1.21, "LAK": 1.1, "HSE06": 1.09, "r²SCAN with spin–orbit coupling": 1.17}, {"member": "LiPdIn2 (Fm-3m)", "r²SCAN": 1.7, "PBEsol": 1.34, "LAK": 1.95, "HSE06": 1.82, "r²SCAN with spin–orbit coupling": 1.71}, {"member": "LiIrIn2 (Fm-3m)", "note": "In HSE06 the program warned of a possible lower state, with a gap or unpaired spins, though true metals can get that warning too. None was searched for.", "r²SCAN": 1.36, "PBEsol": 1.36, "LAK": 1.31, "HSE06": 1.29, "r²SCAN with spin–orbit coupling": 1.41}, {"member": "LiPtIn2 (Fm-3m)", "r²SCAN": 1.76, "PBEsol": 1.81, "LAK": 2.11, "HSE06": 1.69, "r²SCAN with spin–orbit coupling": 2.1}], "agreement": {"margin": 0.05, "all methods": {"on_each_member's_sign": {"agree": 5, "disagree": 0}, "on_each_pair's_order": {"agree": 8, "disagree": 1, "too_close_to_tell": 1}}, "PBEsol against r²SCAN": {"on_each_member's_sign": {"agree": 5, "disagree": 0}, "on_each_pair's_order": {"agree": 9, "disagree": 0, "too_close_to_tell": 1}, "mean_difference": -0.0516, "mean_absolute_difference_as_percent_of_the_mean_size": 6.9, "mean_absolute_difference_in_changes_between_members_as_percent_of_their_mean_size": 32.8}, "LAK against r²SCAN": {"on_each_member's_sign": {"agree": 5, "disagree": 0}, "on_each_pair's_order": {"agree": 10, "disagree": 0}, "mean_difference": 0.0854, "mean_absolute_difference_as_percent_of_the_mean_size": 11.5, "mean_absolute_difference_in_changes_between_members_as_percent_of_their_mean_size": 43.6}, "HSE06 against r²SCAN": {"on_each_member's_sign": {"agree": 5, "disagree": 0}, "on_each_pair's_order": {"agree": 9, "disagree": 1}, "mean_difference": -0.0344, "mean_absolute_difference_as_percent_of_the_mean_size": 6.1, "mean_absolute_difference_in_changes_between_members_as_percent_of_their_mean_size": 15.3}, "r²SCAN with spin–orbit coupling against r²SCAN": {"on_each_member's_sign": {"agree": 5, "disagree": 0}, "on_each_pair's_order": {"agree": 10, "disagree": 0}, "mean_difference": 0.0892, "mean_absolute_difference_as_percent_of_the_mean_size": 6.7, "mean_absolute_difference_in_changes_between_members_as_percent_of_their_mean_size": 27.5}}}, {"quantity": "the mean weak-field Hall coefficient at 295 K, for the phonons' own scattering, in 1e-10 m³/C", "methods_and_checks": ["Plane-wave PAW DFT, on perfect crystals at zero pressure, some of which may really be disordered, or stable only at another pressure or temperature. The main method is r²SCAN. The linearised Boltzmann equation was solved at 295 K, at each functional's own 0 K lattice and without spin–orbit coupling, with harmonic phonons and their couplings from density-functional perturbation theory. It leaves out thermal expansion, anharmonicity, defects and all other scattering. The mean is a third of the Hall tensor's trace, and is negative for electrons. Our Hall coefficients missed their lab check, which was fixed beforehand for equal paths. In 15 nonmagnetic compounds at room temperature, two of them silicides and none an aluminide, the main method's differed from the measured ones by a median 59%, with one sign wrong, and 5 of 14 elements' signs were wrong too. For equal times the compounds' differed by 57%, with no sign wrong. With the phonons' own scattering they differed by 39%, with no sign wrong, in the 14 that gave a value. Most of the measurements are of films or were read off figures, and three doubtful ones were left out. Other studies of three of our worst misses, which we looked for only afterwards, differ from those used by up to tenfold and lie nearer to ours, so these figures may overstate our errors up to twofold."], "members": [{"member": "LiRuIn2 (Fm-3m)", "r²SCAN": 0.488, "PBEsol": 0.434, "RPBE": 0.462}, {"member": "LiRhIn2 (Fm-3m)", "note": "In HSE06 the program warned of a possible lower state, with a gap or unpaired spins, though true metals can get that warning too. None was searched for.", "r²SCAN": 1.07, "PBEsol": 1.07, "RPBE": 1.09}, {"member": "LiPdIn2 (Fm-3m)", "r²SCAN": 1.23, "PBEsol": 1.21, "RPBE": 0.546}, {"member": "LiIrIn2 (Fm-3m)", "note": "In HSE06 the program warned of a possible lower state, with a gap or unpaired spins, though true metals can get that warning too. None was searched for.", "r²SCAN": 1.49, "PBEsol": 1.42, "RPBE": 1.54}, {"member": "LiPtIn2 (Fm-3m)", "r²SCAN": 1.33, "PBEsol": 1.65, "RPBE": 2.01}], "agreement": {"margin": 0.05, "all methods": {"on_each_member's_sign": {"agree": 5, "disagree": 0}, "on_each_pair's_order": {"agree": 8, "disagree": 2}}, "PBEsol against r²SCAN": {"on_each_member's_sign": {"agree": 5, "disagree": 0}, "on_each_pair's_order": {"agree": 9, "disagree": 1}, "mean_difference": 0.0352, "mean_absolute_difference_as_percent_of_the_mean_size": 8.3, "mean_absolute_difference_in_changes_between_members_as_percent_of_their_mean_size": 36.8}, "RPBE against r²SCAN": {"on_each_member's_sign": {"agree": 5, "disagree": 0}, "on_each_pair's_order": {"agree": 8, "disagree": 2}, "mean_difference": 0.008, "mean_absolute_difference_as_percent_of_the_mean_size": 26.0, "mean_absolute_difference_in_changes_between_members_as_percent_of_their_mean_size": 123.9}}}, {"quantity": "the transverse magnetoresistance at 295 K, in 10 T and for a path of 10 nm, in %", "methods_and_checks": ["Plane-wave PAW DFT, on perfect crystals at zero pressure, some of which may really be disordered, or stable only at another pressure or temperature. The main method is r²SCAN. Every method takes the main one's 0 K lattice. The transport is semiclassical, and the scattering isn't calculated: all states are assumed to have equal paths. It's a mean over three axes at right angles, and has no lab check."], "members": [{"member": "LiRuIn2 (Fm-3m)", "r²SCAN": 0.39, "PBEsol": 0.4, "LAK": 0.39, "HSE06": 0.38, "r²SCAN with spin–orbit coupling": 0.31}, {"member": "LiRhIn2 (Fm-3m)", "note": "In HSE06 the program warned of a possible lower state, with a gap or unpaired spins, though true metals can get that warning too. None was searched for.", "r²SCAN": 0.49, "PBEsol": 0.56, "LAK": 0.44, "HSE06": 0.5, "r²SCAN with spin–orbit coupling": 0.4}, {"member": "LiPdIn2 (Fm-3m)", "r²SCAN": 0.91, "PBEsol": 1.0, "LAK": 0.57, "HSE06": 0.72, "r²SCAN with spin–orbit coupling": 0.77}, {"member": "LiIrIn2 (Fm-3m)", "note": "In HSE06 the program warned of a possible lower state, with a gap or unpaired spins, though true metals can get that warning too. None was searched for.", "r²SCAN": 0.37, "PBEsol": 0.39, "LAK": 0.36, "HSE06": 0.36, "r²SCAN with spin–orbit coupling": 0.23}, {"member": "LiPtIn2 (Fm-3m)", "r²SCAN": 1.0, "PBEsol": 1.1, "LAK": 1.1, "HSE06": 0.94, "r²SCAN with spin–orbit coupling": 0.56}], "agreement": {"margin": 0.01, "all methods": {"on_each_member's_sign": {"agree": 5, "disagree": 0}, "on_each_pair's_order": {"agree": 8, "disagree": 1, "too_close_to_tell": 1}}, "PBEsol against r²SCAN": {"on_each_member's_sign": {"agree": 5, "disagree": 0}, "on_each_pair's_order": {"agree": 9, "disagree": 0, "too_close_to_tell": 1}, "mean_difference": 0.058, "mean_absolute_difference_as_percent_of_the_mean_size": 9.2, "mean_absolute_difference_in_changes_between_members_as_percent_of_their_mean_size": 14.0}, "LAK against r²SCAN": {"on_each_member's_sign": {"agree": 5, "disagree": 0}, "on_each_pair's_order": {"agree": 10, "disagree": 0}, "mean_difference": -0.06, "mean_absolute_difference_as_percent_of_the_mean_size": 15.8, "mean_absolute_difference_in_changes_between_members_as_percent_of_their_mean_size": 52.2}, "HSE06 against r²SCAN": {"on_each_member's_sign": {"agree": 5, "disagree": 0}, "on_each_pair's_order": {"agree": 10, "disagree": 0}, "mean_difference": -0.052, "mean_absolute_difference_as_percent_of_the_mean_size": 8.9, "mean_absolute_difference_in_changes_between_members_as_percent_of_their_mean_size": 25.3}, "r²SCAN with spin–orbit coupling against r²SCAN": {"on_each_member's_sign": {"agree": 5, "disagree": 0}, "on_each_pair's_order": {"agree": 9, "disagree": 1}, "mean_difference": -0.178, "mean_absolute_difference_as_percent_of_the_mean_size": 28.2, "mean_absolute_difference_in_changes_between_members_as_percent_of_their_mean_size": 43.3}}}]}